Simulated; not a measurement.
{"series": "Wet etching by water, with 3 further water molecules: M(NH₂)₃–NHM(NH₂)₃", "what_changes": "the element M", "about": "These values are gathered from the members' own records, and the series may have further members that aren't given here. A pair of members is compared in the methods that have both. The methods disagree on it if two put it in opposite orders, each by more than any stated margin, and it's otherwise too close to tell if one is within that margin. Signs are counted likewise. A percentage is null where the mean size is within the margin. Agreement between methods doesn't show that they're right.", "quantities": [{"quantity": "the free-energy barrier at 25 °C, in kJ/mol, as the largest rise from the separate reactants, their complex or an intermediate", "methods_and_checks": ["Each cluster is a free molecule, whose name gives the bond that breaks after a dash, or as atoms 1 and 2 of its SMILES, and one step's rate isn't a film's etch rate. The functionals' values are def2-TZVPD single points by PySCF 2.15.1, in SMD water unless another continuum is named, on B3LYP-D4's structures, which a learned potential proposed, and with B3LYP-D4's vibrations. Any CCSD(T) is Psi4 1.11's DLPNO, with MP2's correction to the basis limit and ωB97M-V's solvation. The separate reactants are the cluster alone, and the etchant with its waters, each at 1 mol/L but for water, which is pure. Every method's barrier is along the path whose top is the lowest found by ωB97M-V, though it may start from a minimum beside that path, and every method's highest free energy is on that same path, which needn't be the lowest by the other methods. These calculations missed their check against measurements. ωB97M-V's barriers are 13 kJ/mol (17%) off on average for molecules in water, and order 49 of 53 clearly different pairs rightly, but its differences are about as far off as the measured ones are large. Against films' etch rates it's 27 kJ/mol (30%) off for Si, Ge and their compounds, and 44 (54%) too low for metals' oxides. It orders only 24 of 35 clear pairs of films rightly, and wrongly makes nitride faster than silica in dilute HF, and Ge slower than Si in H₂O₂.", {"for": ["Ti(NH₂)₃–NHTi(NH₂)₃", "Hf(NH₂)₃–NHHf(NH₂)₃"], "about": "A metal starts with at most four neighbours here, fewer than it has in many solids, and so may react far more easily than its film. Its levels include its uptake of water, which is taken to be fast, so they aren't like for like with a nonmetal's. It can take up only the case's own few waters, which it shares with any second metal, so it may still have too few."}], "members": [{"member": "Si(NH₂)₃–NHSi(NH₂)₃", "note": "Associative.", "ωB97M-V": 72.1, "PBE0-D3(BJ)": 71.7, "r²SCAN-D4": 64.8, "LC-ωPBE-D3(BJ)": 69.0, "ωB97M-V in C-PCM": 76.1}, {"member": "Ti(NH₂)₃–NHTi(NH₂)₃", "note": "Hydrolysis. The cluster's form has N(Ti)(Ti) and NH₃(Ti) in place of the named form's NH(Ti)(Ti) and NH₂(Ti), since none was found that is clearly lower by ωB97M-V.", "ωB97M-V": 29.9, "PBE0-D3(BJ)": 26.4, "r²SCAN-D4": 22.0, "LC-ωPBE-D3(BJ)": 31.0, "ωB97M-V in C-PCM": 32.5}, {"member": "Hf(NH₂)₃–NHHf(NH₂)₃", "note": "Hydrolysis.", "ωB97M-V": 54.9, "PBE0-D3(BJ)": 47.6, "r²SCAN-D4": 44.2, "LC-ωPBE-D3(BJ)": 57.3, "ωB97M-V in C-PCM": 64.3}], "agreement": {"margin": 4.0, "all methods": {"on_each_member's_sign": {"agree": 3, "disagree": 0}, "on_each_pair's_order": {"agree": 3, "disagree": 0}}, "PBE0-D3(BJ) against ωB97M-V": {"on_each_member's_sign": {"agree": 3, "disagree": 0}, "on_each_pair's_order": {"agree": 3, "disagree": 0}, "mean_difference": -3.73, "mean_absolute_difference_as_percent_of_the_mean_size": 7.1, "mean_absolute_difference_in_changes_between_members_as_percent_of_their_mean_size": 16.4}, "r²SCAN-D4 against ωB97M-V": {"on_each_member's_sign": {"agree": 3, "disagree": 0}, "on_each_pair's_order": {"agree": 3, "disagree": 0}, "mean_difference": -8.63, "mean_absolute_difference_as_percent_of_the_mean_size": 16.5, "mean_absolute_difference_in_changes_between_members_as_percent_of_their_mean_size": 8.1}, "LC-ωPBE-D3(BJ) against ωB97M-V": {"on_each_member's_sign": {"agree": 3, "disagree": 0}, "on_each_pair's_order": {"agree": 3, "disagree": 0}, "mean_difference": 0.133, "mean_absolute_difference_as_percent_of_the_mean_size": 4.2, "mean_absolute_difference_in_changes_between_members_as_percent_of_their_mean_size": 13.0}, "ωB97M-V in C-PCM against ωB97M-V": {"on_each_member's_sign": {"agree": 3, "disagree": 0}, "on_each_pair's_order": {"agree": 3, "disagree": 0}, "mean_difference": 5.33, "mean_absolute_difference_as_percent_of_the_mean_size": 10.2, "mean_absolute_difference_in_changes_between_members_as_percent_of_their_mean_size": 16.1}}}, {"quantity": "the path's highest free energy above the separate reactants at 25 °C, in kJ/mol", "methods_and_checks": ["Each cluster is a free molecule, whose name gives the bond that breaks after a dash, or as atoms 1 and 2 of its SMILES, and one step's rate isn't a film's etch rate. The functionals' values are def2-TZVPD single points by PySCF 2.15.1, in SMD water unless another continuum is named, on B3LYP-D4's structures, which a learned potential proposed, and with B3LYP-D4's vibrations. Any CCSD(T) is Psi4 1.11's DLPNO, with MP2's correction to the basis limit and ωB97M-V's solvation. The separate reactants are the cluster alone, and the etchant with its waters, each at 1 mol/L but for water, which is pure. Every method's barrier is along the path whose top is the lowest found by ωB97M-V, though it may start from a minimum beside that path, and every method's highest free energy is on that same path, which needn't be the lowest by the other methods. These calculations missed their check against measurements. ωB97M-V's barriers are 13 kJ/mol (17%) off on average for molecules in water, and order 49 of 53 clearly different pairs rightly, but its differences are about as far off as the measured ones are large. Against films' etch rates it's 27 kJ/mol (30%) off for Si, Ge and their compounds, and 44 (54%) too low for metals' oxides. It orders only 24 of 35 clear pairs of films rightly, and wrongly makes nitride faster than silica in dilute HF, and Ge slower than Si in H₂O₂.", {"for": ["Ti(NH₂)₃–NHTi(NH₂)₃", "Hf(NH₂)₃–NHHf(NH₂)₃"], "about": "A metal starts with at most four neighbours here, fewer than it has in many solids, and so may react far more easily than its film. Its levels include its uptake of water, which is taken to be fast, so they aren't like for like with a nonmetal's. It can take up only the case's own few waters, which it shares with any second metal, so it may still have too few."}], "members": [{"member": "Si(NH₂)₃–NHSi(NH₂)₃", "ωB97M-V": 72.1, "PBE0-D3(BJ)": 64.1, "r²SCAN-D4": 60.0, "LC-ωPBE-D3(BJ)": 69.0, "ωB97M-V in C-PCM": 76.1}, {"member": "Ti(NH₂)₃–NHTi(NH₂)₃", "ωB97M-V": -359.4, "PBE0-D3(BJ)": -340.5, "r²SCAN-D4": -368.2, "LC-ωPBE-D3(BJ)": -390.2, "ωB97M-V in C-PCM": -309.8}, {"member": "Hf(NH₂)₃–NHHf(NH₂)₃", "ωB97M-V": -344.8, "PBE0-D3(BJ)": -329.9, "r²SCAN-D4": -358.0, "LC-ωPBE-D3(BJ)": -364.6, "ωB97M-V in C-PCM": -312.9}], "agreement": {"margin": 4.0, "all methods": {"on_each_member's_sign": {"agree": 3, "disagree": 0}, "on_each_pair's_order": {"agree": 2, "disagree": 0, "too_close_to_tell": 1}}, "PBE0-D3(BJ) against ωB97M-V": {"on_each_member's_sign": {"agree": 3, "disagree": 0}, "on_each_pair's_order": {"agree": 3, "disagree": 0}, "mean_difference": 8.6, "mean_absolute_difference_as_percent_of_the_mean_size": 5.4, "mean_absolute_difference_in_changes_between_members_as_percent_of_their_mean_size": 6.2}, "r²SCAN-D4 against ωB97M-V": {"on_each_member's_sign": {"agree": 3, "disagree": 0}, "on_each_pair's_order": {"agree": 3, "disagree": 0}, "mean_difference": -11.4, "mean_absolute_difference_as_percent_of_the_mean_size": 4.4, "mean_absolute_difference_in_changes_between_members_as_percent_of_their_mean_size": 1.0}, "LC-ωPBE-D3(BJ) against ωB97M-V": {"on_each_member's_sign": {"agree": 3, "disagree": 0}, "on_each_pair's_order": {"agree": 3, "disagree": 0}, "mean_difference": -17.9, "mean_absolute_difference_as_percent_of_the_mean_size": 6.9, "mean_absolute_difference_in_changes_between_members_as_percent_of_their_mean_size": 6.4}, "ωB97M-V in C-PCM against ωB97M-V": {"on_each_member's_sign": {"agree": 3, "disagree": 0}, "on_each_pair's_order": {"agree": 2, "disagree": 0, "too_close_to_tell": 1}, "mean_difference": 28.5, "mean_absolute_difference_as_percent_of_the_mean_size": 11.0, "mean_absolute_difference_in_changes_between_members_as_percent_of_their_mean_size": 10.6}}}, {"quantity": "the free energy of the whole reaction with the neutral reagent, between separate molecules with no explicit water at 25 °C, in kJ/mol", "methods_and_checks": ["Each cluster is a free molecule, whose name gives the bond that breaks after a dash, or as atoms 1 and 2 of its SMILES, and one step's rate isn't a film's etch rate. The functionals' values are def2-TZVPD single points by PySCF 2.15.1, in SMD water unless another continuum is named, on B3LYP-D4's structures, which a learned potential proposed, and with B3LYP-D4's vibrations. Any CCSD(T) is Psi4 1.11's DLPNO, with MP2's correction to the basis limit and ωB97M-V's solvation. The separate reactants are the cluster alone, and the etchant with its waters, each at 1 mol/L but for water, which is pure.", "Against eight measured equilibria, ωB97M-V's net reactions are 28 kJ/mol (109%) too favourable for the four in which HF replaces a borate's OH, and 6 (47%) off on average for the rest."], "members": [{"member": "Si(NH₂)₃–NHSi(NH₂)₃", "ωB97M-V": -43.6, "PBE0-D3(BJ)": -40.4, "r²SCAN-D4": -46.1, "LC-ωPBE-D3(BJ)": -39.2, "CCSD(T)": -43.1, "ωB97M-V in C-PCM": -48.2}, {"member": "Ti(NH₂)₃–NHTi(NH₂)₃", "note": "The form of [NH2][Ti]([NH2])([NH2])[NH][Ti]([NH2])([NH2])[NH2] that is used has N(Ti)(Ti) and NH₃(Ti) in place of the named form's NH(Ti)(Ti) and NH₂(Ti), since none was found that is clearly lower by ωB97M-V. The form of [NH2][Ti]([NH2])([NH2])[OH] that is used has NH₃(Ti) and O(Ti) in place of the named form's NH₂(Ti) and OH(Ti), since none was found that is clearly lower by ωB97M-V.", "ωB97M-V": -93.4, "PBE0-D3(BJ)": -85.6, "r²SCAN-D4": -88.4, "LC-ωPBE-D3(BJ)": -100.4, "CCSD(T)": -78.3, "ωB97M-V in C-PCM": -88.3}, {"member": "Hf(NH₂)₃–NHHf(NH₂)₃", "ωB97M-V": -61.2, "PBE0-D3(BJ)": -57.2, "r²SCAN-D4": -60.3, "LC-ωPBE-D3(BJ)": -61.9, "CCSD(T)": -56.2, "ωB97M-V in C-PCM": -59.7}], "agreement": {"margin": 4.0, "all methods": {"on_each_member's_sign": {"agree": 3, "disagree": 0}, "on_each_pair's_order": {"agree": 3, "disagree": 0}}, "PBE0-D3(BJ) against ωB97M-V": {"on_each_member's_sign": {"agree": 3, "disagree": 0}, "on_each_pair's_order": {"agree": 3, "disagree": 0}, "mean_difference": 5.0, "mean_absolute_difference_as_percent_of_the_mean_size": 7.6, "mean_absolute_difference_in_changes_between_members_as_percent_of_their_mean_size": 9.2}, "r²SCAN-D4 against ωB97M-V": {"on_each_member's_sign": {"agree": 3, "disagree": 0}, "on_each_pair's_order": {"agree": 3, "disagree": 0}, "mean_difference": 1.13, "mean_absolute_difference_as_percent_of_the_mean_size": 4.2, "mean_absolute_difference_in_changes_between_members_as_percent_of_their_mean_size": 15.1}, "LC-ωPBE-D3(BJ) against ωB97M-V": {"on_each_member's_sign": {"agree": 3, "disagree": 0}, "on_each_pair's_order": {"agree": 3, "disagree": 0}, "mean_difference": -1.1, "mean_absolute_difference_as_percent_of_the_mean_size": 6.1, "mean_absolute_difference_in_changes_between_members_as_percent_of_their_mean_size": 22.9}, "CCSD(T) against ωB97M-V": {"on_each_member's_sign": {"agree": 3, "disagree": 0}, "on_each_pair's_order": {"agree": 3, "disagree": 0}, "mean_difference": 6.87, "mean_absolute_difference_as_percent_of_the_mean_size": 10.4, "mean_absolute_difference_in_changes_between_members_as_percent_of_their_mean_size": 29.3}, "ωB97M-V in C-PCM against ωB97M-V": {"on_each_member's_sign": {"agree": 3, "disagree": 0}, "on_each_pair's_order": {"agree": 3, "disagree": 0}, "mean_difference": 0.667, "mean_absolute_difference_as_percent_of_the_mean_size": 5.7, "mean_absolute_difference_in_changes_between_members_as_percent_of_their_mean_size": 19.5}}}]}